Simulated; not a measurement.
{"formula": "ZrNiGe", "space_group": "P2_1/m", "property": "band gap", "method": {"name": "HSE06, without phonons or spin–orbit coupling", "program": "dft", "known_error": "In our tests HSE06 closed several narrow gaps, of up to 0.3 eV, and an optical one of 0.75 eV. A zero can also be false where the real crystal has a lower symmetry."}, "caution": "The crystal's structure or ground state is in some doubt; see the notes after the results.", "structure": {"cell": {"a": 6.467, "b": 3.9, "c": 11.069, "beta": 90.04}, "sites": [["Zr", "2e", 0.0133, 0.25, 0.2997], ["Zr", "2e", 0.5148, 0.25, 0.3733], ["Zr", "2e", 0.6642, 0.25, 0.0742], ["Ni", "2e", 0.0041, 0.25, 0.9105], ["Ni", "2e", 0.1441, 0.25, 0.542], ["Ni", "2e", 0.6493, 0.25, 0.7935], ["Ge", "2e", 0.2324, 0.25, 0.0918], ["Ge", "2e", 0.2747, 0.25, 0.7527], ["Ge", "2e", 0.7686, 0.25, 0.5746]], "relaxed_in": "r²SCAN", "starting_structure": "a calculated one from the Alexandria database"}, "values": {"band_gap_eV": 0.0}, "ground_state": {"method": "r²SCAN", "program": "dft", "energy_above_hull_meV_per_atom": 42, "band_gap_eV": 0.0, "magnetic_order": "none"}, "notes_on_the_results": {"notes": ["The valence and conduction bands overlap, by at least 0.34 eV.", "The remaining notes are on the crystal's structure and ground state.", "The crystal lies 42 meV per atom above another structure of this formula, one built by analogy with a form of ZrNiSn, in space group F-43m.", "Another structure of this formula, one from the Materials Project in space group Pnma, lies 9 meV per atom below the crystal."]}, "run_times": {"this_property": ["HSE06 single point with band energies (18 atoms, 72 k-points, bands at 10 k-points): 3.0 min on 16 vCPUs (Intel Xeon)."]}}